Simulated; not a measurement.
{"series": "Capture at the levels of Hf_Al–Mg_Al in wurtzite AlN", "what_changes": "the charge", "about": "These values are gathered from the members' own records, and the series may have further members that aren't given here. A pair of members is compared in the methods that have both. The methods disagree on it if two put it in opposite orders, each by more than any stated margin, and it's otherwise too close to tell if one is within that margin. Signs are counted likewise. A percentage is null where the mean size is within the margin. Agreement between methods doesn't show that they're right.", "quantities": [{"quantity": "the level above the valence band, in eV", "methods_and_checks": ["DFT, in supercells of 120 to 224 sites, with the screened hybrid HSE06, r²SCAN with 1/ε∞ of exact exchange (DD-r²SCAN), the middle-range hybrid HISS and plain r²SCAN. Each has its own band edges and its own curves, along the line between the two charges' minima. A small v is a vacancy. HSE06's levels passed their lab check, missing 55 measured ones, mostly in Si, Ge and GaN, by 0.13 eV on average (10% of the gap), while HISS's and r²SCAN's failed it. HSE06's differences within a host missed by 0.14 eV, nearly their own mean size, its only three in oxides were about 0.4 eV too shallow, and no gate oxide or silicon nitride was checked."], "members": [{"member": "(+1/0)", "note": "It's outside the gap in r²SCAN.", "HSE06": 0.23, "DD-r²SCAN": 0.72, "HISS": 0.62, "r²SCAN": -0.13}, {"member": "(0/-1)", "note": "Its own record has further notes.", "HSE06": 5.36, "DD-r²SCAN": 5.86, "HISS": 5.91, "r²SCAN": 4.76}], "agreement": {"margin": 0.03, "all methods": {"on_each_member's_sign": {"agree": 1, "disagree": 1}, "on_each_pair's_order": {"agree": 1, "disagree": 0}}, "DD-r²SCAN against HSE06": {"on_each_member's_sign": {"agree": 2, "disagree": 0}, "on_each_pair's_order": {"agree": 1, "disagree": 0}, "mean_difference": 0.495, "mean_absolute_difference_as_percent_of_the_mean_size": 17.7, "mean_absolute_difference_in_changes_between_members_as_percent_of_their_mean_size": 0.2}, "HISS against HSE06": {"on_each_member's_sign": {"agree": 2, "disagree": 0}, "on_each_pair's_order": {"agree": 1, "disagree": 0}, "mean_difference": 0.47, "mean_absolute_difference_as_percent_of_the_mean_size": 16.8, "mean_absolute_difference_in_changes_between_members_as_percent_of_their_mean_size": 3.1}, "r²SCAN against HSE06": {"on_each_member's_sign": {"agree": 1, "disagree": 1}, "on_each_pair's_order": {"agree": 1, "disagree": 0}, "mean_difference": -0.48, "mean_absolute_difference_as_percent_of_the_mean_size": 17.2, "mean_absolute_difference_in_changes_between_members_as_percent_of_their_mean_size": 4.7}}}, {"quantity": "the mean of the two charges' relaxation energies, in eV", "methods_and_checks": ["DFT, in supercells of 120 to 224 sites, with the screened hybrid HSE06, r²SCAN with 1/ε∞ of exact exchange (DD-r²SCAN), the middle-range hybrid HISS and plain r²SCAN. Each has its own band edges and its own curves, along the line between the two charges' minima. A small v is a vacancy. These missed their lab check: 20 in HSE06, mostly in GaN, were too large by 0.17 eV on average (53% of their mean), as an offset and not a factor, though changes within a host were good to 28%."], "members": [{"member": "(+1/0)", "note": "HSE06's and r²SCAN's rest on an extended curve.", "HSE06": 0.68, "DD-r²SCAN": 0.8, "HISS": 0.9, "r²SCAN": 0.42}, {"member": "(0/-1)", "note": "Its own record has further notes.", "HSE06": 0.9, "DD-r²SCAN": 1.03, "HISS": 0.99, "r²SCAN": 0.94}], "agreement": {"margin": 0.03, "all methods": {"on_each_member's_sign": {"agree": 2, "disagree": 0}, "on_each_pair's_order": {"agree": 1, "disagree": 0}}, "DD-r²SCAN against HSE06": {"on_each_member's_sign": {"agree": 2, "disagree": 0}, "on_each_pair's_order": {"agree": 1, "disagree": 0}, "mean_difference": 0.125, "mean_absolute_difference_as_percent_of_the_mean_size": 15.8, "mean_absolute_difference_in_changes_between_members_as_percent_of_their_mean_size": 4.5}, "HISS against HSE06": {"on_each_member's_sign": {"agree": 2, "disagree": 0}, "on_each_pair's_order": {"agree": 1, "disagree": 0}, "mean_difference": 0.155, "mean_absolute_difference_as_percent_of_the_mean_size": 19.6, "mean_absolute_difference_in_changes_between_members_as_percent_of_their_mean_size": 59.1}, "r²SCAN against HSE06": {"on_each_member's_sign": {"agree": 2, "disagree": 0}, "on_each_pair's_order": {"agree": 1, "disagree": 0}, "mean_difference": -0.11, "mean_absolute_difference_as_percent_of_the_mean_size": 19.0, "mean_absolute_difference_in_changes_between_members_as_percent_of_their_mean_size": 136.4}}}]}